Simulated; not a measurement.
{"material": "amorphous Ba₀.₈Ti₀.₂O₁.₂ on GaN", "family": "amorphous insulators on GaN and silicon carbide", "design": {"channel": "GaN", "host": "Ba", "guest": "Ti", "share": 0.2, "nitrogen": 0}, "what": "one periodic stack of amorphous Ba₀.₈Ti₀.₂O₁.₂ and GaN(0001), with two interfaces", "formula": "Ba36Ga120Ti9H18N120O63", "method": "Quenched from the melt with the learned potential PET-MAD, and partly relaxed in r²SCAN with the channel's inner planes held. The barriers use this stack's line-up, HSE06 edges for the channel, and dielectric-dependent PBE0 edges for the vibrating glass. The channel is two mirrored halves, whose backs are capped with hydrogen and face each other across a gap.", "check_against_measurements": {"summary": "Barriers for holes were compared with 18 photoemission values from three groups, mostly of simple oxides on GaN. A change of insulator within one group's values was 0.63 eV off, against 1.03 eV for predicting no change, but among the metal oxides alone it was hardly better than predicting no change. Barriers for electrons failed the same check (1.6 eV off, no better than no change), and oxynitrides, the interface's own dipole and the other properties are unchecked.", "properties": {"barrier for holes": {"bar": "missed, with an error in a change of 0.63 eV, where 0.5 was allowed and predicting no change gives 1.03", "least_change_taken_as_resolved": "0.65 eV"}}, "failed": {"barrier for electrons": "an error in a change of 1.63 eV, against a bar of 0.50 and 1.60 for predicting no change"}}, "known_limit": "Against 12 measured cases on GaN and SiC, ten of this method's conduction edges were within about 0.8 eV, as often high as low. MgO's was about 3 eV too low, and that of an oxide of Al and Ti 1.5 eV too high. So a change in the barrier for electrons between insulators was no better than predicting none.", "caveats": ["By our own rule, a cell is partly crystallised if its cations' strongest Bragg peak is over half a perfect crystal's. Glassy ones have 0.15 to 0.4 of it, and some lie between.", "The hybrid's gaps of these glasses can miss those of real films by about 2 eV either way. Silica's is 9.9 eV against a measured 8.9 (Afanas'ev and Stesmans, 2000), and MgO's barriers on GaN are 2.3 eV for holes and 0.1 for electrons, against a measured 1.2 and 2.8 (Supardan and colleagues, 2019)."], "quench_ps": 13.8, "partly_crystallised": false, "strongest_bragg_peak_of_the_cations": 0.229, "barriers_ev": {"electrons": 1.594, "holes": -0.101}, "r2scan_gap_at_one_k_point_ev": 1.573, "largest_force_left_ev_angstrom": 0.456, "structure_from_learned_potential": {"lattice_angstrom": [[9.567, 5.524, 0.0], [-9.567, 5.524, 0.0], [0.0, 0.0, 52.405]], "sites_fractional": [["Ga", 0.0004, 0.4991, 0.5382], ["Ga", 0.1679, 0.8376, 0.537], ["Ga", 0.0045, 0.9977, 0.5272], ["Ga", 0.1701, 0.3275, 0.538], ["Ga", 0.3324, 0.667, 0.5381], ["Ga", 0.353, 0.1681, 0.5348], ["Ga", 0.5034, 0.5074, 0.5352], ["Ga", 0.6721, 0.8301, 0.5373], ["Ga", 0.5048, 0.9993, 0.526], ["Ga", 0.6426, 0.3183, 0.5322], ["Ga", 0.829, 0.6582, 0.5347], ["Ga", 0.8353, 0.1727, 0.5387], ["N", 0.1668, 0.6694, 0.5247], ["N", 0.3362, 0.9973, 0.5214], ["N", 0.1772, 0.1628, 0.5235], ["N", 0.3313, 0.501, 0.5246], ["N", 0.5048, 0.8305, 0.5239], ["N", 0.4943, 0.3419, 0.52], ["N", 0.6704, 0.6694, 0.522], ["N", 0.8369, 0.0036, 0.5244], ["N", 0.6716, 0.1673, 0.5217], ["N", 0.8246, 0.487, 0.5242], ["N", 0.9976, 0.8262, 0.5226], ["N", 0.0041, 0.3327, 0.5248], ["Ga", 0.1667, 0.6664, 0.4871], ["Ga", 0.3308, 0.9995, 0.4844], ["Ga", 0.1706, 0.1698, 0.4854], ["Ga", 0.3329, 0.4999, 0.4869], ["Ga", 0.5, 0.8289, 0.4854], ["Ga", 0.4993, 0.3352, 0.4842], ["Ga", 0.667, 0.6665, 0.4856], ["Ga", 0.831, 0.0007, 0.4859], ["Ga", 0.6704, 0.1694, 0.4844], ["Ga", 0.8334, 0.4985, 0.4864], ["Ga", 0.9996, 0.8299, 0.4849], ["Ga", 0.001, 0.3338, 0.4873], ["N", 0.0, 0.5, 0.4736], ["N", 0.1667, 0.8333, 0.4736], ["N", 0.0, 0.0, 0.4736], ["N", 0.1667, 0.3333, 0.4736], ["N", 0.3333, 0.6667, 0.4736], ["N", 0.3333, 0.1667, 0.4736], ["N", 0.5, 0.5, 0.4736], ["N", 0.6667, 0.8333, 0.4736], ["N", 0.5, 0.0, 0.4736], ["N", 0.6667, 0.3333, 0.4736], ["N", 0.8333, 0.6667, 0.4736], ["N", 0.8333, 0.1667, 0.4736], ["Ga", 0.0, 0.5, 0.4363], ["Ga", 0.1667, 0.8333, 0.4363], ["Ga", 0.0, 0.0, 0.4363], ["Ga", 0.1667, 0.3333, 0.4363], ["Ga", 0.3333, 0.6667, 0.4363], ["Ga", 0.3333, 0.1667, 0.4363], ["Ga", 0.5, 0.5, 0.4363], ["Ga", 0.6667, 0.8333, 0.4363], ["Ga", 0.5, 0.0, 0.4363], ["Ga", 0.6667, 0.3333, 0.4363], ["Ga", 0.8333, 0.6667, 0.4363], ["Ga", 0.8333, 0.1667, 0.4363], ["N", 0.1667, 0.6667, 0.4241], ["N", 0.3333, 1.0, 0.4241], ["N", 0.1667, 0.1667, 0.4241], ["N", 0.3333, 0.5, 0.4241], ["N", 0.5, 0.8333, 0.4241], ["N", 0.5, 0.3333, 0.4241], ["N", 0.6667, 0.6667, 0.4241], ["N", 0.8333, 1.0, 0.4241], ["N", 0.6667, 0.1667, 0.4241], ["N", 0.8333, 0.5, 0.4241], ["N", 0.0, 0.8333, 0.4241], ["N", 1.0, 0.3333, 0.4241], ["Ga", 0.1667, 0.6667, 0.3867], ["Ga", 0.3333, 1.0, 0.3867], ["Ga", 0.1667, 0.1667, 0.3867], ["Ga", 0.3333, 0.5, 0.3867], ["Ga", 0.5, 0.8333, 0.3867], ["Ga", 0.5, 0.3333, 0.3867], ["Ga", 0.6667, 0.6667, 0.3867], ["Ga", 0.8333, 1.0, 0.3867], ["Ga", 0.6667, 0.1667, 0.3867], ["Ga", 0.8333, 0.5, 0.3867], ["Ga", 0.0, 0.8333, 0.3867], ["Ga", 1.0, 0.3333, 0.3867], ["N", 0.0, 0.5, 0.3745], ["N", 0.1667, 0.8333, 0.3745], ["N", 0.0, 0.0, 0.3745], ["N", 0.1667, 0.3333, 0.3745], ["N", 0.3333, 0.6667, 0.3745], ["N", 0.3333, 0.1667, 0.3745], ["N", 0.5, 0.5, 0.3745], ["N", 0.6667, 0.8333, 0.3745], ["N", 0.5, 0.0, 0.3745], ["N", 0.6667, 0.3333, 0.3745], ["N", 0.8333, 0.6667, 0.3745], ["N", 0.8333, 0.1667, 0.3745], ["Ga", 0.0, 0.5, 0.3372], ["Ga", 0.1667, 0.8333, 0.3372], ["Ga", 0.0, 0.0, 0.3372], ["Ga", 0.1667, 0.3333, 0.3372], ["Ga", 0.3333, 0.6667, 0.3372], ["Ga", 0.3333, 0.1667, 0.3372], ["Ga", 0.5, 0.5, 0.3372], ["Ga", 0.6667, 0.8333, 0.3372], ["Ga", 0.5, 0.0, 0.3372], ["Ga", 0.6667, 0.3333, 0.3372], ["Ga", 0.8333, 0.6667, 0.3372], ["Ga", 0.8333, 0.1667, 0.3372], ["N", 0.1667, 0.6667, 0.3249], ["N", 0.3333, 1.0, 0.3249], ["N", 0.1667, 0.1667, 0.3249], ["N", 0.3333, 0.5, 0.3249], ["N", 0.5, 0.8333, 0.3249], ["N", 0.5, 0.3333, 0.3249], ["N", 0.6667, 0.6667, 0.3249], ["N", 0.8333, 1.0, 0.3249], ["N", 0.6667, 0.1667, 0.3249], ["N", 0.8333, 0.5, 0.3249], ["N", 0.0, 0.8333, 0.3249], ["N", 1.0, 0.3333, 0.3249], ["H", 0.3333, 1.0, 0.3055], ["H", 0.1667, 0.1667, 0.3055], ["H", 0.3333, 0.5, 0.3055], ["H", 0.5, 0.8333, 0.3055], ["H", 0.6667, 0.6667, 0.3055], ["H", 0.6667, 0.1667, 0.3055], ["H", 0.8333, 0.5, 0.3055], ["H", 0.0, 0.8333, 0.3055], ["H", 1.0, 0.3333, 0.3055], ["Ga", 0.0017, 0.5176, 0.0047], ["Ga", 0.1456, 0.813, 0.0029], ["Ga", 0.0039, 0.9962, 0.9986], ["Ga", 0.1676, 0.3369, 0.9986], ["Ga", 0.3298, 0.6651, 0.999], ["Ga", 0.3318, 0.1659, 0.005], ["Ga", 0.5019, 0.5034, 0.9983], ["Ga", 0.6789, 0.8393, 0.9967], ["Ga", 0.4971, 0.9952, 0.996], ["Ga", 0.6719, 0.3413, 0.9975], ["Ga", 0.8464, 0.6633, 0.0061], ["Ga", 0.8338, 0.1786, 0.9974], ["N", 0.1754, 0.6699, 0.0158], ["N", 0.3237, 0.9914, 0.0096], ["N", 0.1657, 0.1686, 0.0118], ["N", 0.3353, 0.5009, 0.0116], ["N", 0.505, 0.8327, 0.0098], ["N", 0.5001, 0.3341, 0.011], ["N", 0.6737, 0.6671, 0.0105], ["N", 0.8408, 0.0101, 0.0102], ["N", 0.6601, 0.1665, 0.0102], ["N", 0.8271, 0.4912, 0.016], ["N", 0.9984, 0.838, 0.0157], ["N", 0.0036, 0.3438, 0.011], ["Ga", 0.1688, 0.6669, 0.0516], ["Ga", 0.3333, 0.9977, 0.0494], ["Ga", 0.1648, 0.1668, 0.0497], ["Ga", 0.3332, 0.5002, 0.0489], ["Ga", 0.501, 0.8333, 0.048], ["Ga", 0.5024, 0.3356, 0.0494], ["Ga", 0.6662, 0.6675, 0.049], ["Ga", 0.834, 0.0014, 0.0482], ["Ga", 0.666, 0.1667, 0.048], ["Ga", 0.8319, 0.4976, 0.052], ["Ga", 0.0005, 0.8353, 0.0517], ["Ga", 0.0002, 0.3335, 0.049], ["N", 0.0, 0.5, 0.0618], ["N", 0.1667, 0.8333, 0.0618], ["N", 0.0, 0.0, 0.0618], ["N", 0.1667, 0.3333, 0.0618], ["N", 0.3333, 0.6667, 0.0618], ["N", 0.3333, 0.1667, 0.0618], ["N", 0.5, 0.5, 0.0618], ["N", 0.6667, 0.8333, 0.0618], ["N", 0.5, 0.0, 0.0618], ["N", 0.6667, 0.3333, 0.0618], ["N", 0.8333, 0.6667, 0.0618], ["N", 0.8333, 0.1667, 0.0618], ["Ga", 0.0, 0.5, 0.0991], ["Ga", 0.1667, 0.8333, 0.0991], ["Ga", 0.0, 0.0, 0.0991], ["Ga", 0.1667, 0.3333, 0.0991], ["Ga", 0.3333, 0.6667, 0.0991], ["Ga", 0.3333, 0.1667, 0.0991], ["Ga", 0.5, 0.5, 0.0991], ["Ga", 0.6667, 0.8333, 0.0991], ["Ga", 0.5, 0.0, 0.0991], ["Ga", 0.6667, 0.3333, 0.0991], ["Ga", 0.8333, 0.6667, 0.0991], ["Ga", 0.8333, 0.1667, 0.0991], ["N", 0.1667, 0.6667, 0.1113], ["N", 0.3333, 1.0, 0.1113], ["N", 0.1667, 0.1667, 0.1113], ["N", 0.3333, 0.5, 0.1113], ["N", 0.5, 0.8333, 0.1113], ["N", 0.5, 0.3333, 0.1113], ["N", 0.6667, 0.6667, 0.1113], ["N", 0.8333, 1.0, 0.1113], ["N", 0.6667, 0.1667, 0.1113], ["N", 0.8333, 0.5, 0.1113], ["N", 0.0, 0.8333, 0.1113], ["N", 1.0, 0.3333, 0.1113], ["Ga", 0.1667, 0.6667, 0.1487], ["Ga", 0.3333, 1.0, 0.1487], ["Ga", 0.1667, 0.1667, 0.1487], ["Ga", 0.3333, 0.5, 0.1487], ["Ga", 0.5, 0.8333, 0.1487], ["Ga", 0.5, 0.3333, 0.1487], ["Ga", 0.6667, 0.6667, 0.1487], ["Ga", 0.8333, 1.0, 0.1487], ["Ga", 0.6667, 0.1667, 0.1487], ["Ga", 0.8333, 0.5, 0.1487], ["Ga", 0.0, 0.8333, 0.1487], ["Ga", 1.0, 0.3333, 0.1487], ["N", 0.0, 0.5, 0.1609], ["N", 0.1667, 0.8333, 0.1609], ["N", 0.0, 0.0, 0.1609], ["N", 0.1667, 0.3333, 0.1609], ["N", 0.3333, 0.6667, 0.1609], ["N", 0.3333, 0.1667, 0.1609], ["N", 0.5, 0.5, 0.1609], ["N", 0.6667, 0.8333, 0.1609], ["N", 0.5, 0.0, 0.1609], ["N", 0.6667, 0.3333, 0.1609], ["N", 0.8333, 0.6667, 0.1609], ["N", 0.8333, 0.1667, 0.1609], ["Ga", 0.0, 0.5, 0.1982], ["Ga", 0.1667, 0.8333, 0.1982], ["Ga", 0.0, 0.0, 0.1982], ["Ga", 0.1667, 0.3333, 0.1982], ["Ga", 0.3333, 0.6667, 0.1982], ["Ga", 0.3333, 0.1667, 0.1982], ["Ga", 0.5, 0.5, 0.1982], ["Ga", 0.6667, 0.8333, 0.1982], ["Ga", 0.5, 0.0, 0.1982], ["Ga", 0.6667, 0.3333, 0.1982], ["Ga", 0.8333, 0.6667, 0.1982], ["Ga", 0.8333, 0.1667, 0.1982], ["N", 0.1667, 0.6667, 0.2105], ["N", 0.3333, 1.0, 0.2105], ["N", 0.1667, 0.1667, 0.2105], ["N", 0.3333, 0.5, 0.2105], ["N", 0.5, 0.8333, 0.2105], ["N", 0.5, 0.3333, 0.2105], ["N", 0.6667, 0.6667, 0.2105], ["N", 0.8333, 1.0, 0.2105], ["N", 0.6667, 0.1667, 0.2105], ["N", 0.8333, 0.5, 0.2105], ["N", 0.0, 0.8333, 0.2105], ["N", 1.0, 0.3333, 0.2105], ["H", 0.3333, 1.0, 0.2299], ["H", 0.1667, 0.1667, 0.2299], ["H", 0.3333, 0.5, 0.2299], ["H", 0.5, 0.8333, 0.2299], ["H", 0.6667, 0.6667, 0.2299], ["H", 0.6667, 0.1667, 0.2299], ["H", 0.8333, 0.5, 0.2299], ["H", 0.0, 0.8333, 0.2299], ["H", 1.0, 0.3333, 0.2299], ["Ti", 0.9505, 0.4889, 0.6621], ["Ti", 0.3349, 0.3735, 0.9448], ["O", 0.1865, 0.8844, 0.7621], ["Ba", 0.0401, 0.7271, 0.6045], ["O", 0.8807, 0.1759, 0.7495], ["O", 0.6964, 0.8152, 0.5713], ["O", 0.1934, 0.2639, 0.7114], ["O", 0.3288, 0.4692, 0.9174], ["O", 0.4889, 0.046, 0.6716], ["O", 0.166, 0.6085, 0.8026], ["Ba", 0.3487, 0.1406, 0.7087], ["Ba", 0.9355, 0.0333, 0.5894], ["O", 0.7432, 0.3009, 0.802], ["O", 0.3687, 0.5231, 0.6202], ["Ba", 0.0251, 0.3692, 0.7166], ["O", 0.4888, 0.0136, 0.7727], ["Ba", 0.6608, 0.3348, 0.7612], ["Ba", 0.428, 0.9744, 0.5884], ["O", 0.5027, 0.2099, 0.5601], ["O", 0.6469, 0.5248, 0.6148], ["O", 0.3584, 0.7005, 0.5725], ["O", 0.1873, 0.905, 0.569], ["Ba", 0.7161, 0.3419, 0.845], ["O", 0.8336, 0.4017, 0.6888], ["Ba", 0.6254, 0.716, 0.6493], ["Ba", 0.2382, 0.354, 0.6634], ["O", 0.995, 0.1056, 0.7984], ["O", 0.5043, 0.5202, 0.6815], ["O", 0.7786, 0.9373, 0.6737], ["Ba", 0.0659, 0.0801, 0.7531], ["O", 0.8682, 0.3872, 0.6331], ["O", 0.0194, 0.6964, 0.921], ["Ba", 0.7436, 0.1027, 0.6463], ["O", 0.8644, 0.8373, 0.7363], ["O", 0.5944, 0.7651, 0.7517], ["Ba", 0.3918, 0.3254, 0.5986], ["O", 0.2215, 0.4189, 0.8349], ["O", 0.0096, 0.1571, 0.6317], ["Ba", 0.3458, 0.74, 0.7665], ["O", 0.8443, 0.2189, 0.9634], ["Ba", 0.2234, 0.9411, 0.9428], ["O", 0.6078, 0.5335, 0.8461], ["Ba", 0.49, 0.5383, 0.8052], ["O", 0.3485, 0.2209, 0.9384], ["Ba", 0.7102, 0.9694, 0.7895], ["Ti", 0.1624, 0.5468, 0.835], ["Ba", 0.4227, 0.5646, 0.8733], ["O", 0.2898, 0.0213, 0.811], ["O", 0.2136, 0.6078, 0.7284], ["Ba", 0.2663, 0.7735, 0.6687], ["O", 0.8552, 0.6074, 0.7602], ["O", 0.4873, 0.5098, 0.9631], ["Ba", 0.055, 0.4938, 0.9438], ["O", 0.5817, 0.5156, 0.7584], ["O", 0.4702, 0.9851, 0.9614], ["Ba", 0.0608, 0.718, 0.8749], ["O", 0.1729, 0.2845, 0.5713], ["O", 0.0013, 0.6629, 0.9798], ["O", 0.9965, 0.5075, 0.5724], ["O", 0.9811, 0.6655, 0.659], ["Ba", 0.7248, 0.9544, 0.7196], ["Ba", 0.9176, 0.0769, 0.9399], ["Ba", 0.4883, 0.7609, 0.9381], ["O", 0.9831, 0.4959, 0.8449], ["Ti", 0.6596, 0.0111, 0.8834], ["O", 0.5169, 0.7672, 0.8156], ["O", 0.2627, 0.9473, 0.6304], ["O", 0.173, 0.9254, 0.6933], ["Ti", 0.7059, 0.6662, 0.5895], ["O", 0.2731, 0.6495, 0.9658], ["Ba", 0.6246, 0.1992, 0.9353], ["O", 0.0021, 0.8607, 0.8459], ["Ba", 0.4354, 0.9193, 0.8363], ["O", 0.5398, 0.5215, 0.5692], ["Ba", 0.8082, 0.6608, 0.9467], ["O", 0.7718, 0.7556, 0.7924], ["O", 0.7114, 0.4117, 0.9651], ["Ba", 0.0772, 0.391, 0.6047], ["O", 0.3637, 0.1889, 0.7606], ["Ba", 0.1426, 0.1162, 0.8327], ["O", 0.1684, 0.3217, 0.9631], ["O", 0.2194, 0.6626, 0.6205], ["Ba", 0.7437, 0.3667, 0.5906], ["Ba", 0.7545, 0.8099, 0.8455], ["O", 0.7843, 0.1359, 0.906], ["O", 0.5139, 0.8358, 0.6226], ["Ba", 0.6351, 0.4159, 0.6613], ["Ba", 0.417, 0.5182, 0.725], ["O", 0.8081, 0.1675, 0.5729], ["Ti", 0.3753, 0.6787, 0.6077], ["O", 0.5041, 0.0242, 0.8868], ["O", 0.7068, 0.0459, 0.8496], ["Ti", 0.4095, 0.0915, 0.646], ["O", 0.619, 0.8264, 0.8894], ["O", 0.0342, 0.9574, 0.9659], ["O", 0.2662, 0.6832, 0.8578], ["O", 0.8319, 0.6472, 0.5699], ["Ba", 0.0285, 0.7217, 0.7235], ["Ba", 0.0112, 0.9477, 0.6599], ["Ti", 0.337, 0.0341, 0.7773], ["O", 0.8315, 0.7989, 0.6132], ["O", 0.3687, 0.2207, 0.6578], ["O", 0.7092, 0.8425, 0.9622], ["Ba", 0.0059, 0.7372, 0.8011], ["Ba", 0.973, 0.321, 0.7922], ["O", 0.1108, 0.4934, 0.6701], ["Ti", 0.7416, 0.6948, 0.7597], ["O", 0.5441, 0.1798, 0.6217]]}, "structure_after_r2scan": {"lattice_angstrom": [[9.567, 5.524, 0.0], [-9.567, 5.524, 0.0], [0.0, 0.0, 52.405]], "sites_fractional": [["Ga", 0.9993, 0.5011, 0.5382], ["Ga", 0.1652, 0.838, 0.5373], ["Ga", 0.0043, 0.9986, 0.5285], ["Ga", 0.169, 0.3288, 0.5378], ["Ga", 0.3312, 0.6686, 0.5378], ["Ga", 0.3509, 0.1693, 0.535], ["Ga", 0.5023, 0.5084, 0.5354], ["Ga", 0.6706, 0.8313, 0.5373], ["Ga", 0.5037, 0.0002, 0.527], ["Ga", 0.6411, 0.3191, 0.5326], ["Ga", 0.8273, 0.6594, 0.5352], ["Ga", 0.8349, 0.1749, 0.5386], ["N", 0.1658, 0.6709, 0.5245], ["N", 0.3349, 0.9981, 0.5217], ["N", 0.176, 0.1639, 0.5233], ["N", 0.3306, 0.5025, 0.5245], ["N", 0.5039, 0.8318, 0.5236], ["N", 0.4933, 0.3427, 0.52], ["N", 0.6695, 0.6706, 0.5221], ["N", 0.8366, 0.005, 0.5245], ["N", 0.67, 0.1682, 0.5218], ["N", 0.8228, 0.4884, 0.5243], ["N", 0.9955, 0.8266, 0.5226], ["N", 0.0037, 0.3349, 0.5245], ["Ga", 0.1666, 0.6668, 0.4872], ["Ga", 0.331, 0.9995, 0.4848], ["Ga", 0.1702, 0.1694, 0.4857], ["Ga", 0.3328, 0.5001, 0.4871], ["Ga", 0.5, 0.8295, 0.4857], ["Ga", 0.4992, 0.3354, 0.4844], ["Ga", 0.667, 0.6666, 0.4858], ["Ga", 0.8314, 0.0008, 0.4863], ["Ga", 0.67, 0.1692, 0.4847], ["Ga", 0.8328, 0.4985, 0.4867], ["Ga", 0.9993, 0.8303, 0.4853], ["Ga", 0.001, 0.3343, 0.4873], ["N", 0.0, 0.5, 0.4736], ["N", 0.1667, 0.8333, 0.4736], ["N", 0.0, 0.0, 0.4736], ["N", 0.1667, 0.3333, 0.4736], ["N", 0.3333, 0.6667, 0.4736], ["N", 0.3333, 0.1667, 0.4736], ["N", 0.5, 0.5, 0.4736], ["N", 0.6667, 0.8333, 0.4736], ["N", 0.5, 0.0, 0.4736], ["N", 0.6667, 0.3333, 0.4736], ["N", 0.8333, 0.6667, 0.4736], ["N", 0.8333, 0.1667, 0.4736], ["Ga", 0.0, 0.5, 0.4363], ["Ga", 0.1667, 0.8333, 0.4363], ["Ga", 0.0, 0.0, 0.4363], ["Ga", 0.1667, 0.3333, 0.4363], ["Ga", 0.3333, 0.6667, 0.4363], ["Ga", 0.3333, 0.1667, 0.4363], ["Ga", 0.5, 0.5, 0.4363], ["Ga", 0.6667, 0.8333, 0.4363], ["Ga", 0.5, 0.0, 0.4363], ["Ga", 0.6667, 0.3333, 0.4363], ["Ga", 0.8333, 0.6667, 0.4363], ["Ga", 0.8333, 0.1667, 0.4363], ["N", 0.1667, 0.6667, 0.4241], ["N", 0.3333, 1.0, 0.4241], ["N", 0.1667, 0.1667, 0.4241], ["N", 0.3333, 0.5, 0.4241], ["N", 0.5, 0.8333, 0.4241], ["N", 0.5, 0.3333, 0.4241], ["N", 0.6667, 0.6667, 0.4241], ["N", 0.8333, 1.0, 0.4241], ["N", 0.6667, 0.1667, 0.4241], ["N", 0.8333, 0.5, 0.4241], ["N", 0.0, 0.8333, 0.4241], ["N", 1.0, 0.3333, 0.4241], ["Ga", 0.1667, 0.6667, 0.3867], ["Ga", 0.3333, 1.0, 0.3867], ["Ga", 0.1667, 0.1667, 0.3867], ["Ga", 0.3333, 0.5, 0.3867], ["Ga", 0.5, 0.8333, 0.3867], ["Ga", 0.5, 0.3333, 0.3867], ["Ga", 0.6667, 0.6667, 0.3867], ["Ga", 0.8333, 1.0, 0.3867], ["Ga", 0.6667, 0.1667, 0.3867], ["Ga", 0.8333, 0.5, 0.3867], ["Ga", 0.0, 0.8333, 0.3867], ["Ga", 1.0, 0.3333, 0.3867], ["N", 0.0, 0.5, 0.3745], ["N", 0.1667, 0.8333, 0.3745], ["N", 0.0, 0.0, 0.3745], ["N", 0.1667, 0.3333, 0.3745], ["N", 0.3333, 0.6667, 0.3745], ["N", 0.3333, 0.1667, 0.3745], ["N", 0.5, 0.5, 0.3745], ["N", 0.6667, 0.8333, 0.3745], ["N", 0.5, 0.0, 0.3745], ["N", 0.6667, 0.3333, 0.3745], ["N", 0.8333, 0.6667, 0.3745], ["N", 0.8333, 0.1667, 0.3745], ["Ga", 0.0, 0.5, 0.3372], ["Ga", 0.1667, 0.8333, 0.3372], ["Ga", 0.0, 0.0, 0.3372], ["Ga", 0.1667, 0.3333, 0.3372], ["Ga", 0.3333, 0.6667, 0.3372], ["Ga", 0.3333, 0.1667, 0.3372], ["Ga", 0.5, 0.5, 0.3372], ["Ga", 0.6667, 0.8333, 0.3372], ["Ga", 0.5, 0.0, 0.3372], ["Ga", 0.6667, 0.3333, 0.3372], ["Ga", 0.8333, 0.6667, 0.3372], ["Ga", 0.8333, 0.1667, 0.3372], ["N", 0.1667, 0.6667, 0.3249], ["N", 0.3333, 1.0, 0.3249], ["N", 0.1667, 0.1667, 0.3249], ["N", 0.3333, 0.5, 0.3249], ["N", 0.5, 0.8333, 0.3249], ["N", 0.5, 0.3333, 0.3249], ["N", 0.6667, 0.6667, 0.3249], ["N", 0.8333, 1.0, 0.3249], ["N", 0.6667, 0.1667, 0.3249], ["N", 0.8333, 0.5, 0.3249], ["N", 0.0, 0.8333, 0.3249], ["N", 1.0, 0.3333, 0.3249], ["H", 0.3333, 1.0, 0.3055], ["H", 0.1667, 0.1667, 0.3055], ["H", 0.3333, 0.5, 0.3055], ["H", 0.5, 0.8333, 0.3055], ["H", 0.6667, 0.6667, 0.3055], ["H", 0.6667, 0.1667, 0.3055], ["H", 0.8333, 0.5, 0.3055], ["H", 0.0, 0.8333, 0.3055], ["H", 1.0, 0.3333, 0.3055], ["Ga", 0.0012, 0.5175, 0.0037], ["Ga", 0.1456, 0.814, 0.0017], ["Ga", 0.0051, 0.9963, 0.9983], ["Ga", 0.1672, 0.3375, 0.9992], ["Ga", 0.3297, 0.6667, 0.9992], ["Ga", 0.3309, 0.1655, 0.0054], ["Ga", 0.5007, 0.503, 0.998], ["Ga", 0.6792, 0.8394, 0.9966], ["Ga", 0.4969, 0.9974, 0.997], ["Ga", 0.672, 0.3431, 0.998], ["Ga", 0.8465, 0.6623, 0.0054], ["Ga", 0.8342, 0.1783, 0.9974], ["N", 0.1739, 0.6704, 0.0156], ["N", 0.3234, 0.9919, 0.0105], ["N", 0.1654, 0.1691, 0.0121], ["N", 0.3353, 0.5018, 0.0118], ["N", 0.5058, 0.8338, 0.0101], ["N", 0.499, 0.3344, 0.0113], ["N", 0.6734, 0.6667, 0.0104], ["N", 0.8414, 0.0101, 0.0102], ["N", 0.6615, 0.1682, 0.0106], ["N", 0.8285, 0.4921, 0.0162], ["N", 0.9983, 0.8374, 0.0155], ["N", 0.0032, 0.3442, 0.0112], ["Ga", 0.1684, 0.6671, 0.0512], ["Ga", 0.3326, 0.9971, 0.0493], ["Ga", 0.1645, 0.1668, 0.0497], ["Ga", 0.3333, 0.5005, 0.0488], ["Ga", 0.5011, 0.8333, 0.0479], ["Ga", 0.5022, 0.3357, 0.0493], ["Ga", 0.6666, 0.6674, 0.0487], ["Ga", 0.8343, 0.0015, 0.0479], ["Ga", 0.6662, 0.1671, 0.0481], ["Ga", 0.8323, 0.498, 0.0518], ["Ga", 0.0005, 0.8352, 0.0513], ["Ga", 0.0, 0.3341, 0.0488], ["N", 0.0, 0.5, 0.0618], ["N", 0.1667, 0.8333, 0.0618], ["N", 0.0, 0.0, 0.0618], ["N", 0.1667, 0.3333, 0.0618], ["N", 0.3333, 0.6667, 0.0618], ["N", 0.3333, 0.1667, 0.0618], ["N", 0.5, 0.5, 0.0618], ["N", 0.6667, 0.8333, 0.0618], ["N", 0.5, 0.0, 0.0618], ["N", 0.6667, 0.3333, 0.0618], ["N", 0.8333, 0.6667, 0.0618], ["N", 0.8333, 0.1667, 0.0618], ["Ga", 0.0, 0.5, 0.0991], ["Ga", 0.1667, 0.8333, 0.0991], ["Ga", 0.0, 0.0, 0.0991], ["Ga", 0.1667, 0.3333, 0.0991], ["Ga", 0.3333, 0.6667, 0.0991], ["Ga", 0.3333, 0.1667, 0.0991], ["Ga", 0.5, 0.5, 0.0991], ["Ga", 0.6667, 0.8333, 0.0991], ["Ga", 0.5, 0.0, 0.0991], ["Ga", 0.6667, 0.3333, 0.0991], ["Ga", 0.8333, 0.6667, 0.0991], ["Ga", 0.8333, 0.1667, 0.0991], ["N", 0.1667, 0.6667, 0.1113], ["N", 0.3333, 1.0, 0.1113], ["N", 0.1667, 0.1667, 0.1113], ["N", 0.3333, 0.5, 0.1113], ["N", 0.5, 0.8333, 0.1113], ["N", 0.5, 0.3333, 0.1113], ["N", 0.6667, 0.6667, 0.1113], ["N", 0.8333, 1.0, 0.1113], ["N", 0.6667, 0.1667, 0.1113], ["N", 0.8333, 0.5, 0.1113], ["N", 0.0, 0.8333, 0.1113], ["N", 1.0, 0.3333, 0.1113], ["Ga", 0.1667, 0.6667, 0.1487], ["Ga", 0.3333, 1.0, 0.1487], ["Ga", 0.1667, 0.1667, 0.1487], ["Ga", 0.3333, 0.5, 0.1487], ["Ga", 0.5, 0.8333, 0.1487], ["Ga", 0.5, 0.3333, 0.1487], ["Ga", 0.6667, 0.6667, 0.1487], ["Ga", 0.8333, 1.0, 0.1487], ["Ga", 0.6667, 0.1667, 0.1487], ["Ga", 0.8333, 0.5, 0.1487], ["Ga", 0.0, 0.8333, 0.1487], ["Ga", 1.0, 0.3333, 0.1487], ["N", 0.0, 0.5, 0.1609], ["N", 0.1667, 0.8333, 0.1609], ["N", 0.0, 0.0, 0.1609], ["N", 0.1667, 0.3333, 0.1609], ["N", 0.3333, 0.6667, 0.1609], ["N", 0.3333, 0.1667, 0.1609], ["N", 0.5, 0.5, 0.1609], ["N", 0.6667, 0.8333, 0.1609], ["N", 0.5, 0.0, 0.1609], ["N", 0.6667, 0.3333, 0.1609], ["N", 0.8333, 0.6667, 0.1609], ["N", 0.8333, 0.1667, 0.1609], ["Ga", 0.0, 0.5, 0.1982], ["Ga", 0.1667, 0.8333, 0.1982], ["Ga", 0.0, 0.0, 0.1982], ["Ga", 0.1667, 0.3333, 0.1982], ["Ga", 0.3333, 0.6667, 0.1982], ["Ga", 0.3333, 0.1667, 0.1982], ["Ga", 0.5, 0.5, 0.1982], ["Ga", 0.6667, 0.8333, 0.1982], ["Ga", 0.5, 0.0, 0.1982], ["Ga", 0.6667, 0.3333, 0.1982], ["Ga", 0.8333, 0.6667, 0.1982], ["Ga", 0.8333, 0.1667, 0.1982], ["N", 0.1667, 0.6667, 0.2105], ["N", 0.3333, 1.0, 0.2105], ["N", 0.1667, 0.1667, 0.2105], ["N", 0.3333, 0.5, 0.2105], ["N", 0.5, 0.8333, 0.2105], ["N", 0.5, 0.3333, 0.2105], ["N", 0.6667, 0.6667, 0.2105], ["N", 0.8333, 1.0, 0.2105], ["N", 0.6667, 0.1667, 0.2105], ["N", 0.8333, 0.5, 0.2105], ["N", 0.0, 0.8333, 0.2105], ["N", 1.0, 0.3333, 0.2105], ["H", 0.3333, 1.0, 0.2299], ["H", 0.1667, 0.1667, 0.2299], ["H", 0.3333, 0.5, 0.2299], ["H", 0.5, 0.8333, 0.2299], ["H", 0.6667, 0.6667, 0.2299], ["H", 0.6667, 0.1667, 0.2299], ["H", 0.8333, 0.5, 0.2299], ["H", 0.0, 0.8333, 0.2299], ["H", 1.0, 0.3333, 0.2299], ["Ti", 0.9415, 0.4927, 0.6618], ["Ti", 0.3263, 0.3793, 0.9443], ["O", 0.1764, 0.8861, 0.7607], ["Ba", 0.0302, 0.7326, 0.6053], ["O", 0.8559, 0.1492, 0.746], ["O", 0.6896, 0.8196, 0.5714], ["O", 0.1712, 0.2442, 0.7077], ["O", 0.3014, 0.4788, 0.9195], ["O", 0.4752, 0.0525, 0.6713], ["O", 0.1585, 0.6347, 0.8067], ["Ba", 0.3355, 0.1367, 0.7081], ["Ba", 0.931, 0.0397, 0.5907], ["O", 0.7688, 0.2877, 0.7989], ["O", 0.366, 0.5329, 0.62], ["Ba", 0.0012, 0.343, 0.7145], ["O", 0.4779, 0.0248, 0.7736], ["Ba", 0.6557, 0.3361, 0.7623], ["Ba", 0.418, 0.9792, 0.5891], ["O", 0.4999, 0.2116, 0.5603], ["O", 0.6408, 0.5307, 0.615], ["O", 0.3528, 0.7067, 0.572], ["O", 0.1779, 0.9083, 0.5689], ["Ba", 0.7188, 0.3134, 0.842], ["O", 0.8147, 0.384, 0.6858], ["Ba", 0.6207, 0.7295, 0.6493], ["Ba", 0.2407, 0.3762, 0.6638], ["O", 0.9984, 0.1311, 0.7962], ["O", 0.4947, 0.5344, 0.683], ["O", 0.7737, 0.9503, 0.6729], ["Ba", 0.0461, 0.0696, 0.7516], ["O", 0.874, 0.3986, 0.6315], ["O", 0.0252, 0.7061, 0.921], ["Ba", 0.7388, 0.1243, 0.6482], ["O", 0.8446, 0.8243, 0.7353], ["O", 0.5719, 0.7455, 0.7516], ["Ba", 0.3875, 0.3318, 0.5992], ["O", 0.2054, 0.4237, 0.834], ["O", 0.0059, 0.1702, 0.632], ["Ba", 0.3398, 0.7457, 0.7684], ["O", 0.8437, 0.2157, 0.9635], ["Ba", 0.2388, 0.9548, 0.9385], ["O", 0.5829, 0.5507, 0.8458], ["Ba", 0.4667, 0.5451, 0.8054], ["O", 0.3369, 0.2296, 0.9348], ["Ba", 0.7142, 0.0053, 0.7883], ["Ti", 0.1425, 0.5477, 0.837], ["Ba", 0.4026, 0.5615, 0.8743], ["O", 0.2702, 0.029, 0.8092], ["O", 0.1813, 0.5445, 0.7397], ["Ba", 0.254, 0.7855, 0.6668], ["O", 0.8424, 0.607, 0.7618], ["O", 0.4806, 0.5075, 0.9631], ["Ba", 0.0736, 0.5042, 0.9406], ["O", 0.5688, 0.5075, 0.7624], ["O", 0.47, 0.9945, 0.9628], ["Ba", 0.0417, 0.7243, 0.8744], ["O", 0.1696, 0.2848, 0.571], ["O", 0.9986, 0.6613, 0.9796], ["O", 0.9945, 0.5152, 0.5722], ["O", 0.9574, 0.663, 0.6597], ["Ba", 0.6989, 0.9315, 0.7188], ["Ba", 0.9207, 0.0777, 0.9394], ["Ba", 0.4881, 0.779, 0.9379], ["O", 0.9664, 0.4924, 0.8489], ["Ti", 0.6246, 0.996, 0.8868], ["O", 0.5053, 0.7834, 0.8129], ["O", 0.2552, 0.9602, 0.6299], ["O", 0.1585, 0.917, 0.6942], ["Ti", 0.7, 0.6711, 0.5897], ["O", 0.2753, 0.6577, 0.9662], ["Ba", 0.6323, 0.2049, 0.9364], ["O", 0.9882, 0.8753, 0.8464], ["Ba", 0.4015, 0.9047, 0.8337], ["O", 0.5354, 0.523, 0.5692], ["Ba", 0.8142, 0.667, 0.9462], ["O", 0.7677, 0.7739, 0.7917], ["O", 0.7095, 0.4175, 0.9661], ["Ba", 0.0751, 0.3975, 0.6039], ["O", 0.3486, 0.1932, 0.7582], ["Ba", 0.1329, 0.1321, 0.832], ["O", 0.1641, 0.3203, 0.964], ["O", 0.2126, 0.6697, 0.62], ["Ba", 0.7407, 0.374, 0.5905], ["Ba", 0.7343, 0.8159, 0.8437], ["O", 0.7668, 0.1182, 0.9069], ["O", 0.5048, 0.8426, 0.6225], ["Ba", 0.6304, 0.4346, 0.6619], ["Ba", 0.3957, 0.4942, 0.7291], ["O", 0.8103, 0.177, 0.5727], ["Ti", 0.3691, 0.6861, 0.6073], ["O", 0.4723, 0.9885, 0.9013], ["O", 0.6501, 0.0545, 0.8532], ["Ti", 0.4042, 0.1049, 0.6454], ["O", 0.6029, 0.8186, 0.8889], ["O", 0.0408, 0.9607, 0.9659], ["O", 0.2497, 0.6798, 0.8602], ["O", 0.8274, 0.6514, 0.5703], ["Ba", 0.0045, 0.715, 0.7242], ["Ba", 0.0102, 0.9725, 0.662], ["Ti", 0.3224, 0.0407, 0.7758], ["O", 0.8247, 0.8033, 0.6133], ["O", 0.3639, 0.2348, 0.6569], ["O", 0.7107, 0.8448, 0.9623], ["Ba", 0.9981, 0.7563, 0.8009], ["Ba", 0.0085, 0.3584, 0.7846], ["O", 0.1051, 0.5107, 0.6722], ["Ti", 0.7231, 0.6932, 0.7606], ["O", 0.5416, 0.1896, 0.6216]]}, "definitions": "The barrier for holes is the channel's valence edge less the insulator's, and that for electrons is the insulator's conduction edge less the channel's. By our own rule, the glass's valence edge passes over one filled level for every 20 anions, which in oxides usually puts it 0.2 to 0.7 eV under the highest, and with nitrogen can put it further. Its conduction edge passes over up to as many empty levels that are spread over fewer than ten atoms.", "run_times": ["r²SCAN and HSE06 on the channel's crystal (4 atoms): 11 s on 16 vCPUs (Intel Xeon).", "melt, quench and vibrations of the glass with PET-MAD, 6 runs (88 atoms): 567 to 1,671 s each on 4 vCPUs (AMD EPYC, Intel Xeon).", "r²SCAN relaxation of the glass in the DFT code, 6 runs (88 atoms): 471 to 1,022 s each on 16 vCPUs (Intel Xeon).", "levels of the glass in the DFT code, once with HSE06 and twice with dielectric-dependent PBE0, 6 runs (88 atoms): 453 to 738 s each on 16 vCPUs (Intel Xeon).", "melt and quench of the insulator on the channel with PET-MAD, 10 runs (276 atoms): 852 to 2,366 s each on 16 vCPUs (AMD EPYC).", "r²SCAN relaxation of the stack in the DFT code, 10 runs (366 atoms): 873 to 1,919 s each on 16 vCPUs (Intel Xeon)."]}